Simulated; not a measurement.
{"formula": "GaAl7O12", "space_group": "R-3", "property": "point defect", "of": {"defect": "Ga on Al's site", "site": ["Al", "18f", 0.0017, 0.5011, 0.1475]}, "method": {"name": "r²SCAN supercell at one k-point, searched from several starting structures in PBEsol, corrected for its size, and set against HSE06's band edges, with the energies of the states that are stable or nearly so from a larger supercell of 160 atoms", "program": "VASP 6.6.1, with our DFT code for the band edges and the permittivity, and pydefect 0.10.1 for the correction", "known_error": "This sort of defect wasn't checked systematically, but donors' levels deeper than 0.1 eV were 0.4 eV from measured ones on average, and anion vacancies' 0.6 eV; formation energies were 0.5 eV off for Schottky and Frenkel pairs, nearly all in halides, and a like calculation of neutral oxygen vacancies was 0.8 eV off; those tests had no larger supercell."}, "notes": ["O₂ is taken as no richer than at 1000 K and 1 bar, and all else is at 0 K.", "An electron that might trap itself beside it wasn't sought. Only the nearest neighbours are listed, so longer bonds may be left out. An element's sites are numbered in the order in which the structure lists them. HSE06 often makes so wide a gap too narrow, by a few tenths of an eV or, in the widest, by over 2 eV, so levels may lie further from one edge or both than is given, and one just inside the true gap may be missed. The edges' error also passes into the formation energies of charged states, and of those with a shallow or localised carrier.", "The remaining notes are on the crystal's structure and ground state.", "The gap in r²SCAN is typically 20 to 30% too narrow, by our tests."], "caution": "Some of these results are doubtful; see the notes after them.", "values": {"host_band_gap_eV": 7.4, "stable_charges": [0], "further_charges_may_be_stable": true, "transition_levels": [], "formation_energy_with_fermi_level_at_valence_band_top_eV": {"0": 0.22}, "formation_energy_with_fermi_level_in_mid_gap_eV": 0.22, "growth_for_these_energies": {"favours_the_defect": "most", "chemical_potentials_from_elements_at_0_K_eV": {"Ga": -3.57, "Al": -6.62}, "in_equilibrium_with": ["the phases into which the crystal would decompose, in its place", "solid Ga₂O₃ from the Materials Project"]}}, "structure": {"cell": {"a": 9.575, "c": 13.056}, "sites": [["Ga", "6c", 0, 0, 0.1435], ["Al", "6c", 0, 0, 0.3511], ["Al", "18f", 0.0017, 0.5011, 0.1475], ["Al", "18f", 0.0024, 0.5004, 0.3514], ["O", "18f", 0.0005, 0.347, 0.7513], ["O", "18f", 0.0025, 0.1565, 0.2523], ["O", "18f", 0.0138, 0.179, 0.5833], ["O", "18f", 0.0139, 0.8276, 0.0815]], "relaxed_in": "r²SCAN", "starting_structure": "an ordered model of a disordered alloy, made by putting other elements into a structure from the Materials Project or the Crystallography Open Database and relaxing it with the learned potential PET-OMat"}, "ground_state": {"method": "r²SCAN", "program": "our DFT code", "energy_above_hull_meV_per_atom": 8, "magnetic_order": "none"}, "notes_on_the_results": {"notes": ["Charges from +2 to −2 were calculated, in a supercell of 80 atoms whose images lie 9.6 Å apart. There, at one mean-value k-point, away from Γ, VASP relaxed 142 defect structures with PBEsol, and then, with r²SCAN, the best at each charge that the defect held. A relaxation stops, often at its first step in the second functional, once it is predicted to gain under 4 meV more in the first or 8 meV in the second, and that gain is counted. One that runs out of steps may have up to 50 meV left. The size correction (after Kumagai and Oba) uses a static permittivity of 9.6 to 12.0 by axis. Each of three sites of Al had its own search through the charges. The numbers here are for the site Al2, on which the defect costs least in r²SCAN, to within 0.1 eV, in mid-gap.", "Aligned by the mean electrostatic potential, HSE06's valence-band top lies 0.88 eV below r²SCAN's, and its conduction-band bottom 0.15 eV above r²SCAN's, whose gap is 6.37 eV with the supercell's settings. Unless it is said below, a deep level stays put while those edges move, so its depth changes by that edge's shift.", "With r²SCAN, VASP also relaxed the states that are stable or nearly so in a larger supercell, of 160 atoms whose images lie 11.9 Å apart, and corrected them likewise. That changed their energies by +0.01 eV at +1 with the hole trapped, 0.00 eV at 0, −0.07 eV at −1 and −0.24 eV at −2. The results include those changes, while the structures, the relaxation that follows a capture and any other state's energy are the first cell's. Counting from the valence-band top, the first cell alone gave (+1/0) at 0.92 eV. Not all of that is settled.", "At a charge of 0, it has 6 O at 1.90 to 2.07 Å, where Al had 6 O at 1.86 to 1.99 Å. At a charge of −2, it has 6 O at 1.87 to 2.10 Å, where Al had 6 O at 1.86 to 1.99 Å. At a charge of +1 the defect has the localised hole. 72% of its orbital is on one O, with 7% on another O nearby. The first O's 3 bonds to Al, of 1.86 to 1.99 Å, lengthen by between 0.04 and 0.15 Å, and its bond to Ga, of 2.05 Å, lengthens by 0.27 Å.", "These energies put the crystal 8 meV per atom above its competing phases of other formulas, which is within the functional's error, so it is taken as level with them, which narrows the chemical potentials' range or fixes them.", "The following capture's numbers are only for information, and aren't settled, since the energy of one of its two charges isn't. At a charge of +1 the defect can capture an electron from the conduction-band bottom, which frees 6.50 eV. The atoms then move, by 1.8 amu^½ Å in mass-weighted distance, and give 1.45 eV to phonons, so the emission peaks at 5.05 eV. Of that relaxation, 0.45 eV is the correction for the cell's size, mostly for the ions' polarisation beyond it. The motion and its forces are only those within the cell. By the forces that set off that motion, the phonons' mean energy is 69 meV, and so the Huang–Rhys factor is 21. That makes the band 0.74 eV wide at half its height in the cold, and 0.80 eV at 300 K. The two states' parabolas cross 4.4 eV up, which is the classical barrier to capture without light. Any error in HSE06's gap passes into these energies.", "The levels on the other sites are only for information, and are from r²SCAN's energies in the first supercell, counted from HSE06's valence-band top. On Al3 it costs 0.05 eV more in mid-gap, and has (+1/0) at 0.96 eV; (0/−2) at 7.36 eV. On Al1 it costs 0.05 eV more in mid-gap, and has (+1/0) at 0.88 eV; (0/−2) at 7.29 eV.", "At a charge of −2, but for the move of the conduction-band bottom to HSE06's, electrons are bound hardly more deeply than in the perfect crystal, if at all, and may lie on the host. So that charge isn't counted. A hole traps itself beside it by 0.91 eV, and in the perfect crystal by 0.85 eV, so the defect hardly binds it, and the energy and levels at a charge of +1 aren't counted. Whether a charge more negative than 0 is stable isn't known, since that turns on an energy that this method can't give.", "These numbers aren't settled, and are only for information. With the Fermi level at the valence-band top, the formation energy came out at 0.26 eV at a charge of +2, −0.69 eV at +1, 7.85 eV at −1 and 14.79 eV at −2. A localised carrier's energy is from an orbital of the distorted cell without it, and moves with its band edge from r²SCAN to HSE06. Counted from the valence-band top, the runs put the level (+1/0) at 0.91 eV and the level (0/−2) at 7.29 eV."]}, "run_times": {"this_property": ["Our DFT code, r²SCAN single point (40 atoms, 32 k-points): 21 s on 4 vCPUs (AMD EPYC 7R32).", "Our DFT code, HSE06 single point with band energies (40 atoms, 3×3×3 k-mesh, bands at 4 k-points): 71 s on 16 vCPUs (AMD EPYC 9R45).", "Our DFT code, r²SCAN single point with band energies (40 atoms, 54 k-points, bands at 4 k-points): 31 s on 4 vCPUs (AMD EPYC 7R43).", "Our DFT code, r²SCAN DFPT Γ-point phonons, permittivity and Born charges with their ground state (40 atoms, 32 k-points, further k-points of its own for the field's response): 69 s on 16 vCPUs (AMD EPYC).", "pydefect, finite-size charge corrections, 171 runs: 2 to 6 s each on 4 vCPUs, summing to 6.1 min.", "Its runs, timed or not, include those on the perfect crystal, and any on an element, but not those behind its hull of competing phases."]}}